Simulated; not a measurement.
{"material": "amorphous Ge₂₂Te₅₅Se₂₃", "family": "selector and phase-change alloys", "design": {"base": "Te", "second": "Se", "second_percent": 23, "third": "Ge", "third_percent": 22, "fourth": null, "fourth_percent": 0}, "nominal_atomic_percent": {"Ge": 22.0, "Se": 23.0, "Te": 55.0}, "method": "One cell of this glass, which learned potentials quenched from the melt and DFT then relaxed. One cell's values scatter about the glass's. The melts were cooled under a load, which was chosen to bring six trial glasses near their measured densities. So fast a quench leaves more disorder than a real glass has, and the composition may really crystallise or unmix. VASP then calculated the cells in r²SCAN+rVV10 at one k-point, without spin. A cell counts as relaxed if no force is over 0.15 eV/Å. A learned potential proposes how the ions follow a strain or a field, and directions in which it slides are pinned. That can leave one cell's modulus a fifth too high. The moduli are Voigt's averages, an upper bound. Neighbours are counted within 0.4 Å of the sum of their covalent radii but not across four-membered rings, and their means are over the atoms. The mean bond length averages each kind of bond's median. The formation energy is from the elements' crystals and molecules, whose runs had their own cutoff and k-meshes, with no correction. The electrons' responses are plain r²SCAN's. The spectrum is of independent electrons on a finer mesh, with the empty bands raised by HSE06's shift. Tauc's line is fitted where α is 100,000 to 400,000 per cm. The index is at 1550 nm, from that spectrum alone. The index leaves out the defects' absorption, below the Tauc gap or under 0.25 eV in r²SCAN. A nearly gapless cell's index can be a fifth from the others'.", "check_against_measurements": {"summary": "Against measurements on chalcogenide films and glasses, this method's mean error, and its root-mean-square error in a change, were: density 3% low and 4% (32 cases, and 1 with no value); Young's modulus 14% low and 20% (32 cases); index 7% high and 11% (18 cases); dielectric constant κ 4% high and 24% (8 cases, and 2 with no value); Tauc gap 22% low and 29% (27 cases). Over amorphous materials of all sorts, they were 1% high and 2% for 50 bond lengths, and 1% high and 13% for 53 coordination numbers. Between like materials the Tauc gap did no better than predicting no change. There were too few cases to judge dielectric constant κ. No formation energy or thermal conductivity was compared.", "properties": {"density": {"bar": "met", "least_change_taken_as_resolved": "10%"}, "Young's modulus": {"bar": "missed, with an error in a change of 20%, against a bar of 13% and 44% for predicting no change", "least_change_taken_as_resolved": "22%"}, "refractive index": {"bar": "missed, with an error in a change of 11%, against a bar of 3.5% and 22% for predicting no change", "least_change_taken_as_resolved": "13%"}, "mean bond length": {"bar": "missed, with an error in a change of 2.7% among films, against a bar of 2% and 22% for predicting no change", "least_change_taken_as_resolved": "4%"}, "mean coordination number": {"bar": "missed, with an error in a change of 13% (15% among films), against a bar of 10% and 69% for predicting no change", "least_change_taken_as_resolved": "17%"}}, "failed": {"Tauc gap, between like materials": "an error in a change of 29%, against a bar of 9% and 24% for predicting no change"}}, "atoms_in_the_cell": {"Ge": 22, "Se": 23, "Te": 55}, "density_g_per_cm3": 5.132, "youngs_modulus_gpa": 16.849, "mean_coordination": 2.5, "mean_bond_length_angstrom": 2.597, "formation_energy_ev_per_atom": -0.008, "static_dielectric_constant": 19.045, "refractive_index": 3.722, "tauc_gap_ev": 0.823, "bulk_modulus_gpa": 14.334, "shear_modulus_gpa": 6.46, "electronic_dielectric_constant": 12.217, "hse06_gap_between_levels_at_gamma_ev": 0.925, "failures": [], "structure_from_the_learned_potential": {"cubic_cell_side_angstrom": 14.962, "positions_angstrom": {"Ge": [[11.365, 6.059, 14.758], [8.726, 1.623, 7.367], [0.589, 7.731, 1.086], [11.596, 12.064, 9.649], [9.171, 2.52, 0.675], [14.786, 3.039, 4.732], [8.109, 5.138, 6.297], [2.977, 3.536, 12.088], [2.398, 5.685, 5.592], [6.965, 10.719, 9.522], [8.848, 10.694, 14.702], [11.553, 9.822, 0.973], [3.911, 13.764, 9.306], [0.693, 5.134, 9.181], [3.902, 13.301, 13.039], [6.066, 3.363, 13.347], [11.234, 0.6, 10.035], [12.346, 8.389, 8.816], [2.409, 8.924, 3.313], [6.554, 13.058, 0.757], [5.139, 14.71, 6.507], [2.829, 2.101, 4.799]], "Se": [[4.866, 2.169, 11.691], [2.24, 2.887, 14.253], [12.199, 12.679, 13.781], [12.866, 10.248, 10.33], [12.864, 13.896, 10.474], [1.302, 2.255, 2.992], [6.73, 6.387, 4.777], [8.212, 12.883, 14.013], [2.727, 5.266, 7.926], [13.74, 4.653, 7.845], [4.05, 4.153, 4.772], [2.993, 7.881, 1.27], [12.733, 6.201, 12.851], [9.152, 6.16, 13.851], [3.284, 7.875, 5.263], [0.035, 8.905, 3.113], [8.115, 2.888, 5.457], [10.809, 9.861, 13.658], [11.823, 7.539, 1.679], [4.793, 14.454, 14.935], [9.509, 10.672, 2.032], [4.45, 0.432, 4.315], [9.09, 14.848, 10.708]], "Te": [[8.453, 9.19, 11.267], [14.631, 8.997, 14.0], [1.027, 12.762, 4.011], [8.251, 1.99, 13.285], [6.771, 5.148, 8.552], [1.731, 9.047, 8.928], [11.717, 12.767, 3.922], [10.591, 5.981, 6.347], [9.276, 12.2, 10.921], [3.405, 11.27, 3.867], [1.785, 14.693, 12.388], [4.287, 12.314, 7.184], [7.729, 6.373, 0.969], [9.925, 0.307, 1.884], [1.771, 14.26, 1.156], [11.264, 0.85, 7.438], [4.655, 3.398, 0.607], [4.712, 9.058, 10.353], [13.168, 0.135, 13.67], [7.329, 3.773, 2.06], [14.127, 0.316, 1.264], [3.241, 10.836, 13.328], [14.877, 4.659, 13.593], [8.241, 8.969, 7.515], [4.181, 1.252, 8.381], [11.192, 4.943, 3.794], [14.896, 5.224, 1.321], [12.314, 2.354, 4.27], [8.297, 2.944, 9.56], [7.506, 14.425, 2.8], [12.031, 2.715, 11.337], [11.009, 12.36, 7.09], [5.44, 7.908, 7.968], [10.059, 7.251, 10.046], [0.073, 11.934, 6.652], [0.483, 7.338, 10.655], [8.144, 8.266, 3.709], [3.59, 6.091, 11.953], [11.565, 3.633, 0.785], [14.731, 9.229, 6.839], [1.005, 2.913, 10.545], [6.317, 5.701, 12.172], [1.019, 11.328, 14.953], [13.605, 14.511, 4.854], [7.667, 14.264, 6.844], [11.084, 9.603, 6.686], [5.703, 13.326, 11.157], [7.28, 10.354, 5.303], [13.029, 12.135, 1.274], [11.454, 4.282, 9.134], [14.918, 5.663, 4.687], [6.73, 9.278, 14.334], [5.678, 10.702, 1.539], [1.087, 1.85, 6.7], [1.517, 13.221, 10.088]]}}, "structure_relaxed_by_dft": {"cubic_cell_side_angstrom": 15.001, "positions_angstrom": {"Ge": [[11.376, 6.135, 14.739], [8.74, 1.51, 7.359], [0.662, 7.805, 0.947], [11.699, 11.924, 9.683], [9.258, 2.695, 0.792], [14.73, 3.013, 4.756], [8.154, 5.029, 6.406], [3.083, 3.652, 12.107], [2.347, 5.677, 5.514], [6.994, 11.117, 9.58], [8.732, 10.697, 14.665], [11.453, 9.795, 0.815], [3.919, 13.817, 9.367], [0.782, 5.143, 9.192], [3.968, 13.464, 13.089], [6.127, 3.46, 13.46], [11.312, 0.496, 10.077], [12.397, 8.14, 9.118], [2.384, 8.996, 3.277], [6.567, 13.187, 0.75], [5.119, 14.727, 6.509], [2.748, 2.083, 4.782]], "Se": [[5.006, 2.329, 11.691], [2.346, 2.891, 14.228], [12.149, 12.679, 13.879], [12.925, 10.116, 10.487], [12.94, 13.801, 10.467], [1.172, 2.188, 2.997], [6.716, 6.373, 4.984], [8.252, 12.971, 14.096], [2.756, 5.259, 7.837], [13.789, 4.694, 7.922], [3.984, 4.142, 4.656], [3.054, 7.957, 1.246], [12.742, 6.261, 12.817], [9.137, 6.274, 13.902], [3.166, 7.905, 5.26], [0.018, 8.975, 2.951], [8.215, 2.813, 5.451], [10.651, 9.811, 13.569], [12.001, 7.635, 1.596], [4.844, 14.627, 14.978], [9.454, 10.541, 1.953], [4.422, 0.423, 4.321], [9.223, 14.813, 10.911]], "Te": [[8.245, 9.111, 11.158], [14.73, 9.04, 13.856], [0.976, 12.762, 4.173], [8.332, 2.104, 13.448], [6.903, 4.981, 8.668], [1.785, 9.152, 9.153], [11.533, 12.623, 3.644], [10.592, 5.96, 6.494], [9.31, 12.117, 10.897], [3.407, 11.313, 3.931], [1.944, 14.937, 12.366], [4.313, 12.322, 7.272], [7.78, 6.543, 1.052], [9.947, 0.448, 1.989], [1.645, 14.133, 1.413], [11.284, 0.762, 7.5], [4.648, 3.482, 0.641], [4.389, 9.499, 10.234], [13.304, 14.948, 13.696], [7.328, 3.94, 2.105], [14.071, 0.152, 1.389], [3.354, 10.952, 13.229], [14.832, 4.735, 13.531], [7.961, 9.331, 7.56], [4.1, 1.246, 8.344], [11.217, 5.055, 3.913], [0.001, 5.288, 1.229], [12.205, 2.428, 4.297], [8.188, 2.679, 9.608], [7.484, 14.606, 2.77], [12.16, 2.573, 11.43], [11.376, 12.11, 7.077], [5.512, 8.043, 8.041], [10.044, 7.14, 10.154], [0.261, 11.834, 6.883], [0.687, 7.216, 10.832], [8.135, 8.17, 3.82], [3.67, 6.218, 12.002], [11.669, 3.817, 0.886], [14.616, 9.256, 6.609], [1.178, 2.914, 10.509], [6.419, 5.806, 12.343], [1.027, 11.395, 14.744], [13.412, 14.391, 4.512], [7.654, 14.196, 6.858], [11.631, 9.394, 6.702], [5.783, 13.586, 11.213], [7.304, 10.523, 5.157], [13.09, 11.957, 1.189], [11.611, 4.277, 9.347], [14.883, 5.656, 4.681], [6.584, 9.362, 14.28], [5.623, 10.821, 1.473], [1.044, 1.838, 6.733], [1.557, 13.26, 10.236]]}}, "run_times": ["melt and quench on a learned NEP in LAMMPS, and an anneal on PET-MAD-S 1.6, 6 runs (100 atoms): 717 to 1,240 s each on 4 vCPUs (AMD EPYC, Intel Xeon).", "r²SCAN+rVV10 relaxation in VASP, 6 runs (100 atoms): 1,295 to 2,017 s each on 16 vCPUs (AMD EPYC, Intel Xeon).", "r²SCAN response to a field in VASP, 4 runs (100 atoms): 1,516 to 4,209 s each on 16 vCPUs (AMD EPYC, Intel Xeon).", "r²SCAN+rVV10 force constants in VASP, 4 runs (100 atoms): 700 to 1,007 s each on 16 vCPUs (AMD EPYC, Intel Xeon).", "r²SCAN+rVV10 elastic constants in VASP, 6 runs (100 atoms): 1,000 to 2,084 s each on 16 vCPUs (AMD EPYC).", "HSE06 levels in VASP, 4 runs (100 atoms): 172 to 287 s each on 16 vCPUs (AMD EPYC, Intel Xeon).", "r²SCAN optical spectrum in VASP, 4 runs (100 atoms): 640 to 1,107 s each on 16 vCPUs (AMD EPYC, Intel Xeon)."]}